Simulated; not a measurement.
{"formula": "TlAmTe2", "space_group": "R-3m", "property": "relaxed structure and formation energy", "method": {"name": "r²SCAN+rVV10", "program": "dft", "known_error": "On compounds of Pa to Cm in our tests, with or without rVV10, it missed over 50 measured formation enthalpies by 0.07 to 0.08 eV per atom and 147 volumes by 2.2% on average."}, "notes": ["DFT took every step of the relaxation. No distortion of lower symmetry was looked for, except any that an order of spins or orbitals brings, so the crystal may be unstable against one.", "The values with spin–orbit coupling rest on a further run, with no atom moved and the spins started along c. All the others leave it out. With Pa to Cm we haven't tested the coupling's effect on the formation energy against measurement, and it can differ much between functionals and between programs.", "The hull is built from a list of measured and predicted phases of these elements, in the same method. Most of those were relaxed by a learned potential and then loosely by DFT, which in a few left the potential's cell as it was.", "In our tests the cohesive energies of Th to Cm missed by up to 1 eV per atom.", "Without spin–orbit coupling, which lowers free atoms of Tl, Pb, Bi and Po, the cohesive energy is too high.", "The density takes Am's mass number as 243.", "The states at the Fermi level are averaged over about 0.1 eV.", "Our list of phases has no other structure of this formula, so none was compared.", "Nearly all the compounds of Am from which the hull is built are copies of like elements' compounds, so a missing competing phase is likelier than usual.", "A partly filled 5f shell has several states in r²SCAN, and a calculation can end in one that is up to 0.1 eV per atom above the lowest, with another gap and another ranking of the magnetic orders. In our tests, r²SCAN's volumes for metals with moments on americium ran from 4 to 15% too large. In our tests against measurement, r²SCAN bound trivalent americium too weakly, by about 0.8 eV for each Am atom, and tetravalent by 0.4. So it can make americium divalent where it really isn't.", "The moments on americium are the spins alone, without the orbital moment. In trivalent americium, the usual kind, the orbital moment cancels the spin, so americium may really have no moment.", "Americium has no stable isotope, so this crystal is radioactive.", "DFT can miss strong correlation in the 5f bands of americium, so the real states at the Fermi level may be quite different.", "r²SCAN+rVV10 can give a metal moments that are too large, or that the real one lacks, and can choose the wrong order."], "values": {"formation_energy_eV_per_atom": -1.029, "energy_above_hull_meV_per_atom": 12, "cohesive_energy_eV_per_atom": 3.52, "band_gap_eV": 0.0, "states_at_fermi_level_per_eV_per_atom": 0.67, "unenhanced_sommerfeld_coefficient_mJ_per_K2_per_mol_of_atoms": 1.59, "density_g_per_cm3": 8.3, "volume_Å3_per_atom": 35.15, "magnetic_order": "antiferromagnetic", "kind_of_order_is_decided_in_this_method": true, "net_moment_μB_per_formula_unit": 0.0, "formation_energy_with_spin_orbit_eV_per_atom": -1.016, "band_gap_with_spin_orbit_eV": 0.0, "states_at_fermi_level_with_spin_orbit_per_eV_per_atom": 0.73, "dimensions_of_bonding": 3, "is_polar": false, "nearest_neighbours_Å": {"Am–Te": 3.14, "Tl–Te": 3.43}, "neighbours": {"Tl": "6 Te at 3.43 Å [TlTe₆ octahedron, angles 83 to 97°]", "Am": "6 Te at 3.14 Å [AmTe₆ octahedron]", "Te": "3 Am at 3.14 Å and 3 Tl at 3.43 Å"}, "lowest_mixture_of_other_formulas": [{"formula": "Tl9AmTe6", "space_group": "I4/m", "share_of_atoms": 0.444, "formation_energy_eV_per_atom": -0.521, "structure_is_by_analogy": true}, {"formula": "Am3Te4", "space_group": "I-43d", "share_of_atoms": 0.389, "formation_energy_eV_per_atom": -1.543, "structure_is_by_analogy": true}, {"formula": "AmTe2", "space_group": "P4/nmm", "share_of_atoms": 0.167, "formation_energy_eV_per_atom": -1.253, "structure_is_by_analogy": true}], "energy_above_that_mixture_meV_per_atom": 12}, "structure": {"cell": {"a": 4.528, "c": 23.761}, "sites": [["Tl", "3a", 0, 0, 0], ["Am", "3b", 0, 0, 0.5], ["Te", "6c", 0, 0, 0.24]], "relaxed_in": "r²SCAN+rVV10", "before_relaxation": {"source": "a guess, made by putting other elements into another crystal's structure, with its cell estimated from like compounds, by learned potentials and a fit to DFT's volumes", "space_group": "R-3m", "cell": {"a": 4.637, "c": 23.598}, "sites": [["Tl", "3a", 0, 0, 0], ["Am", "3b", 0, 0, 0.5], ["Te", "6c", 0, 0, 0.2409]]}}, "notes_on_the_results": {"notes": ["Through its 6 Te, Tl shares edges with 6 Tl and 6 Am, and corners with 6 Am. Through its 6 Te, Am shares edges with 6 Tl and 6 Am, and corners with 6 Tl.", "The formation energy is relative to hcp Tl, double hcp Am (antiferromagnetic in r²SCAN+rVV10, unlike the real metal) and trigonal Te.", "The relaxed crystal is itself among the listed phases, one built by analogy with a form of TlSmTe₂."]}, "run_times": {"relaxation_and_ground_state": ["r²SCAN+rVV10 single point, 9 runs (spin-polarised): from 13 s (8 atoms, 49 k-points, light settings) to 74 s (8 atoms, 128 k-points, light settings) on 4 vCPUs (Intel Xeon), summing to 4.8 min.", "r²SCAN+rVV10 single point, 4 runs (8 atoms, spin-polarised, light settings): from 8 s (128 k-points) to 21 s (54 k-points) on 16 vCPUs, summing to 48 s.", "r²SCAN+rVV10 relaxation, 4 runs (spin-polarised): from 66 s (4 atoms, 1,936 k-points, 5 steps) to 1.9 min (8 atoms, 968 k-points, 4 steps) on 16 vCPUs, summing to 6.6 min.", "r²SCAN+rVV10 single point with band energies (8 atoms, 968 k-points, bands at 104 k-points, spin-polarised): 72 s on 16 vCPUs (AMD EPYC).", "r²SCAN+rVV10 single point with density of states (8 atoms, 100 k-points, 800-point k-mesh for the density of states, spin-polarised): 20 s on 16 vCPUs (AMD EPYC).", "r²SCAN+rVV10+SOC single point with density of states (8 atoms, 100 k-points, 800-point k-mesh for the density of states): 89 s on 16 vCPUs (AMD EPYC).", "Together these used 3.1 vCPU-hours."]}}